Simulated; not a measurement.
{"formula": "WB", "space_group": "I4_1/amd", "property": "the elastic constants, and the bulk, shear and Young's moduli", "method": {"name": "small strains, starting from the crystal as relaxed in LAK", "program": "VASP 6.6.1", "run_in": "LAK", "as_run": ["VASP strained the relaxed crystal, in LAK."], "in_general": "The cell is strained slightly along each independent direction, its atoms are relaxed, and the elastic constants are read from the stresses, in the ground state's own method and magnetic order. The moduli are Hill's means for a dense polycrystal at 0 K. They say how a perfect crystal gives at first, and nothing of when it yields or breaks. Our DFT code, VASP or ABINIT gives the forces and stresses, and our own scripts fit the constants to them. Outside our DFT code they also relax the atoms, and they correct VASP's stress for its cutoff."}, "notes": ["VASP strained the relaxed crystal, in LAK."], "values": {"bulk_modulus_in_GPa": 350, "shear_modulus_in_GPa": 208, "Young's_modulus_in_GPa": 522}, "structure": {"origin_choice": 2, "cell": {"a": 3.151, "c": 16.964}, "sites": [["W", "8e", 0, 0.25, 0.072], ["B", "8e", 0, 0.25, 0.2189]], "relaxed_in": "LAK", "starting_structure": "a measured one from the Crystallography Open Database"}, "notes_on_the_results": {"notes": ["Elastic constants in GPa (atoms relaxed under strains of about 2%, x along a and y in the plane of a and b): C₁₁ = 578, C₁₂ = 230, C₁₃ = 236, C₃₃ = 593, C₄₄ = 227, C₆₆ = 250.", "A polycrystal, by Hill's mean: bulk modulus 350 GPa, shear modulus 208 GPa, Young's modulus 522 GPa, Poisson's ratio 0.25."]}, "run_times": {"this_calculation": ["The learned potential PET-OMat, finite-difference Hessian to precondition DFT's relaxation, 4 runs (8 atoms): 12 s each on 4 vCPUs (AMD EPYC), summing to 48 s.", "VASP, LAK relaxation in a fixed cell for the elastic constants, 4 runs (8 atoms, 21×21×21 k-mesh): from 21 min (3 steps) to 58 min (4 steps) on 32 vCPUs (AMD EPYC), summing to 2.4 h.", "Together these used 77 vCPU-hours."]}}